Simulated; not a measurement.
{"formula": "BiMo6Se8", "space_group": "R-3", "property": "plasma frequency and Fermi velocity", "method": {"name": "r²SCAN", "program": "The DFT code and BoltzTraP2 26.3.1", "known_error": "In our tests on 28 metals, its plasma frequencies missed the measured ones by 13% in the median and were mostly too high, most of all in the magnets Fe and FeSn, at 1.7 and 2.6 times the measured."}, "notes": ["BoltzTraP2 interpolated the bands from 342 irreducible k-points. The sums over the Fermi surface are at 300 K, without spin–orbit coupling. The plasma frequency is Drude's, unscreened. All electrons are taken to have one mean free path λ, which isn't calculated. Correlations that make electrons heavier are left out."], "structure": {"cell": {"a": 9.622, "c": 11.868}, "sites": [["Bi", "3a", 0, 0, 0], ["Mo", "18f", 0.0144, 0.167, 0.4065], ["Se", "6c", 0, 0, 0.2396], ["Se", "18f", 0.0017, 0.3732, 0.2519]], "relaxed_in": "r²SCAN", "starting_structure": "a calculated one from the Alexandria database"}, "values": {"plasma_frequency_eV": 1.42, "rms_fermi_velocity_1e5_m_per_s": 1.84, "resistivity_times_mean_free_path_1e-16_ohm_m2": 47.0, "lowest_plasma_frequency_eV": 1.23, "highest_plasma_frequency_eV": 1.74, "resistivity_times_mean_free_path_along_best_axis_1e-16_ohm_m2": 30.9, "resistivity_times_mean_free_path_along_worst_axis_1e-16_ohm_m2": 63.5}, "ground_state": {"method": "r²SCAN", "program": "dft", "energy_above_hull_meV_per_atom": 50, "magnetic_order": "none"}, "notes_on_the_results": {"notes": ["The plasma frequency is 1.23 eV in the ab plane and 1.74 along c, with a root mean square of 1.42. On their own k-mesh, these sums have 0.48 states per eV and atom at the Fermi level.", "The resistivity times λ is 63.5 × 10⁻¹⁶ Ω m² in the ab plane and 30.9 along c, with a harmonic mean of 47.0."]}, "run_times": {"this_property": ["r²SCAN single point with band energies, 5 runs (15 atoms, 128 k-points): from 6 s (bands at 46 k-points) to 80 s (bands at 320 k-points) on 16 vCPUs, summing to 3.5 min.", "BoltzTraP2, band interpolation and Boltzmann transport, 3 runs (15 atoms, 4 bands): from 2 s (46 irreducible k-points) to 3 s (342 irreducible k-points) on 4 vCPUs (AMD EPYC), summing to 7 s.", "Together these used 56 vCPU-minutes."]}}